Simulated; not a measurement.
{"formula": "LiCaBi", "space_group": "P-62m", "property": "effective masses", "method": {"name": "r²SCAN+rVV10 without spin–orbit coupling or phonons, as the bare bands' conductivity masses, averaged over each edge's carriers at 300 K", "program": "The DFT code and BoltzTraP2 26.3.1", "known_error": "In our tests on two lead chalcogenides, of whose gaps spin–orbit coupling takes much, masses without it were about four times the measured ones or more."}, "notes": ["A carrier's mass is the harmonic mean over directions.", "The distance to the next band is the least at one k-point, among the states within 0.1 eV of the edge.", "The remaining notes are on the crystal's structure and ground state.", "The ground state's two gaps alone don't show whether spin–orbit coupling has inverted the bands.", "Without spin–orbit coupling, the gap in r²SCAN+rVV10 of a compound of Pb, Bi or Po can be far wider than the real one, as it is in PbTe and Bi₂Te₃.", "With spin–orbit coupling a gap in r²SCAN+rVV10 is usually too narrow, unless the bands are inverted, so it needn't be nearer the real one than the gap without."], "caution": "Some of these results are doubtful; see the notes after them.", "structure": {"cell": {"a": 7.661, "c": 4.626}, "sites": [["Li", "3f", 0.2365, 0, 0], ["Ca", "3g", 0.5748, 0, 0.5], ["Bi", "1b", 0, 0, 0.5], ["Bi", "2c", "1/3", "2/3", 0]], "relaxed_in": "r²SCAN+rVV10", "starting_structure": "a calculated one from the Open Quantum Materials Database"}, "values": {"electron_mass_mₑ": 0.24, "electron_masses_by_direction_mₑ": {"in the ab plane": 0.74, "along c": 0.1}, "electron_density_of_states_mass_mₑ": 0.32, "effective_density_of_conduction_states_at_300_K_per_cm3": 4.6e+18, "conduction_bottom_at": "Γ", "distance_to_the_next_conduction_band_eV": 0.54, "hole_mass_mₑ": 0.36, "hole_masses_by_direction_mₑ": {"in the ab plane": 0.65, "along c": 0.19}, "hole_density_of_states_mass_mₑ": 0.45, "effective_density_of_valence_states_at_300_K_per_cm3": 7.5e+18, "valence_top_at": "Γ", "distance_to_the_next_valence_band_eV": 0.0}, "ground_state": {"method": "r²SCAN+rVV10", "program": "dft", "energy_above_hull_meV_per_atom": 6, "magnetic_order": "none"}, "notes_on_the_results": {"notes": ["Spin–orbit coupling, which is left out, takes much of HSE06's gap, so the real masses may be far from these, and even several times lighter.", "Spin–orbit coupling may invert these bands, which would make these masses false.", "The remaining notes are on the crystal's structure and ground state.", "The crystal lies 6 meV per atom above another structure of this formula, one from the Materials Project in space group Pnma."]}, "run_times": {"this_property": ["r²SCAN+rVV10 single point with band energies (9 atoms, 45 k-points, bands at 35 k-points): 19 s on 4 vCPUs (Intel Xeon).", "r²SCAN+rVV10 single point with band energies, 5 runs (9 atoms, 45 k-points): from 9 s (bands at 135 k-points) to 21 s (bands at 320 k-points) on 16 vCPUs (Intel Xeon), summing to 86 s.", "BoltzTraP2, band interpolation and Boltzmann transport (9 atoms, 5 bands, 323 irreducible k-points): 16 s on 4 vCPUs (AMD EPYC).", "Together these used 25 vCPU-minutes."]}}